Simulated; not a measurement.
{"formula": "La3Pd8Cu", "space_group": "R3m", "property": "orbital make-up of the electronic states", "method": {"name": "r²SCAN, with Löwdin's projections of the states", "program": "our DFT code", "known_error": "In our tests on 61 crystals, our DFT code and VASP agreed within 0.05 eV on a centre and 1 point on a share nine times in ten, but another choice of orbitals often changes a share by 10 to 60% of itself, and typically moves a centre by 0.1 eV, or by 0.3 for an early metal's d and 0.7 for a metal's p."}, "notes": ["Our DFT code projects the states on free atoms' orbitals, made orthogonal by Löwdin's method, and our own script averages over energy, so counts and shares are approximate.", "A shell's centre is the mean energy of the middle 80% of its filled states, over all its element's atoms, and its marks are the means around their 10% and 90% points. Its count includes its share of the bonds, so a formally empty shell has one too.", "Energies are from the Fermi level, and states are counted down to −12 eV, or −17 for La 5d. A shell may have gaps between its marks, so its centre is a mean and needn't be a level. Weight in a distant band can pull a mark far out, and the centre too.", "Densities of states are of both spins, and are converged to about 5%, except beside narrow peaks and in dips. Those at the Fermi level are averaged over about 0.1 eV, so beside a steep edge they take in its tail.", "The rest of the states lies in shells that aren't named, such as most elements' outer s, or in no orbital, as between the atoms. Most metals' empty p shells aren't projected on, so their neighbours' counts and shares take in part of that weight.", "The d shell of La is wide enough to take in part of the neighbours' states, so its weight in the filled states and at the Fermi level can be too high.", "The f shell of La is empty in the free atom, so its count is mixed in from other states, and its weight in the filled states and at the Fermi level depends much on the projection."], "values": {"filled_shells": {"La 5d": {"electrons_per_atom": 2.1, "centre_eV": -2.86, "lower_mark_eV": -4.7, "upper_mark_eV": -0.6}, "La 4f": {"electrons_per_atom": 0.2, "centre_eV": -2.41, "lower_mark_eV": -4.2, "upper_mark_eV": -0.7}, "Pd 4d": {"electrons_per_atom": 9.3, "centre_eV": -2.98, "lower_mark_eV": -4.5, "upper_mark_eV": -1.3}, "Cu 3d": {"electrons_per_atom": 9.8, "centre_eV": -2.21, "lower_mark_eV": -3.2, "upper_mark_eV": -1.5}}, "states_at_the_fermi_level_per_eV_per_atom": 0.33, "mean_states_per_eV_per_atom_in_ranges_from_the_fermi_level": {"−1.5 to 0 eV": 0.7, "−0.3 to 0 eV": 0.24, "0 to 0.3 eV": 0.4, "0 to 1.5 eV": 0.59}, "shares_at_the_fermi_level_percent": {"La 5d": 33, "Pd 4d": 27, "La 4f": 3, "Cu 3d": 1, "the rest": 35}, "states_at_the_fermi_level_per_eV_per_atom_of_its_element": {"La 5d": 0.43, "La 4f": 0.039, "Pd 4d": 0.13, "Cu 3d": 0.042}}, "structure": {"cell": {"a": 5.447, "c": 26.866}, "sites": [["La", "3a", 0, 0, 0], ["La", "3a", 0, 0, 0.1317], ["La", "3a", 0, 0, 0.5271], ["Pd", "3a", 0, 0, 0.3216], ["Pd", "3a", 0, 0, 0.8222], ["Pd", "9b", 0.167, 0.833, 0.405], ["Pd", "9b", 0.1682, 0.8318, 0.9055], ["Cu", "3a", 0, 0, 0.6545]], "relaxed_in": "r²SCAN", "starting_structure": "a calculated one from the Alexandria database"}, "ground_state": {"method": "r²SCAN", "program": "our DFT code", "energy_above_hull_meV_per_atom": 81, "magnetic_order": "none"}, "notes_on_the_results": {"notes": ["Within 1.5 eV of the Fermi level the density of states, per eV and atom and averaged over about 0.1 eV, is highest (1.67) at the lower end of that range. Within 1.5 eV of the Fermi level it is lowest (0.20) at −0.10 eV."]}, "run_times": {"this_property": ["Our DFT code, r²SCAN single point with density of states (12 atoms, 8×8×8 k-mesh, 14×14×14 k-mesh for the density of states): 3.1 min on 16 vCPUs (Intel Xeon)."]}}